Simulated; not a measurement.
{"formula": "Cs2PtU3O12", "space_group": "R-3m", "property": "Bader charges", "method": {"name": "r²SCAN, with Bader's analysis of the density", "program": "our DFT code", "known_error": "In our tests on over 100 crystals, our DFT code's and VASP's mean charges of an element differed by 0.01 e in the median, and by about 0.3 e at most, in perchlorates, where our DFT code's match a calculation with all the electrons."}, "notes": ["Sites are numbered by element in the order of the structure's list, and are given only where an element's atoms differ by 0.05 e or more.", "A Bader charge is not an oxidation state: in a salt it's usually smaller, and in an alloy it also counts how the atoms share the space.", "Our own script averages the atoms' charges, and gives any maximum of the density on a bond between two like atoms of a non-metal or metalloid to those atoms.", "The values leave out spin–orbit coupling.", "The remaining notes are on the crystal's structure and ground state.", "Where empty 5f levels set the gap, that in r²SCAN can be far narrower than a hybrid functional's, and we haven't tested it against measurement.", "With spin–orbit coupling a gap in r²SCAN is usually too narrow, so it needn't be nearer the real one than the gap without."], "values": {"mean_charges_e": {"Cs": 0.92, "Pt": 1.8, "U": 3.02, "O": -1.06}, "charges_of_unlike_sites_e": {"O1": -0.99, "O2": -1.12}, "mean_basin_volumes_Å3": {"Cs": 40.1, "Pt": 12.2, "U": 14.3, "O": 15.7}}, "structure": {"cell": {"a": 7.887, "c": 18.059}, "sites": [["Cs", "6c", 0, 0, 0.3716], ["Pt", "3a", 0, 0, 0], ["U", "9d", 0.5, 0, 0.5], ["O", "18h", 0.1201, 0.8799, 0.9385], ["O", "18h", 0.1267, 0.8733, 0.194]], "relaxed_in": "r²SCAN", "starting_structure": "a calculated one from the Alexandria database"}, "ground_state": {"method": "r²SCAN", "program": "our DFT code", "energy_above_hull_meV_per_atom": 0, "magnetic_order": "none"}, "run_times": {"this_property": ["Our DFT code, r²SCAN single point with Bader charges (18 atoms, 5×5×5 k-mesh): 88 s on 4 vCPUs (Intel Xeon)."]}}